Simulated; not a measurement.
{"material": "amorphous SiO₂/largely crystalline HfO₂ with an oxide layer of 75% Ta and 25% Nb", "family": "dipole layers between amorphous silica and largely crystalline hafnia", "design": {"dopant": "Ta", "codopant": "Nb", "share": 25}, "added_cations_1e14_per_cm2": {"Nb": 1.81, "Ta": 5.44}, "method": "Learned potentials made this structure. NEP89 quenched the two films, and PET-MAD relaxed them, and then, with every mass set to 25 u, melted the middle of the stack at 5000 K, held it at 3200 K for 4.5 ps, cooled it to 1400 K in 9 ps and then to 100 K, and relaxed it. r²SCAN at 500 eV (PAW, Γ point, dipole correction) then relaxed it for up to 12 steps, towards 0.12 eV/Å. Atoms tagged 0 stayed where the potentials put them, and those tagged 2 moved as one body. The undoped stacks' and crystalline oxides' values were calculated beforehand in the DFT code, with the same PAW files. A threshold shift is the vacuum step of a blank, which is the same stack with a layer of HfO₂, less this stack's.", "check_against_measurements": "This method missed its check: for six elements, differences between mean shifts were 0.32 V off, where 0.25 was allowed and predicting no change gives 0.44. That supports a large change's direction, and not its size. The other quantities are unchecked. No measured shift was compared for Nb.", "limits": "There is no silicon channel, gate metal or fixed charge, and the layer was put at the interface by hand. The potentials have no explicit long-range electrostatics. PET-MAD's energies favour large dipoles more than r²SCAN's do, so it probably exaggerates differences between layers. The slab's free faces can set its gap. The melt's height is fixed by an assumed volume for each oxide, which the added thickness mostly repeats.", "note": "This is one small glass. Its step scatters from glass to glass by 0.6 to 1.2 V, depending on the layer, so only the mean of many is a prediction. A state's shares are as the DFT code divides it among the atoms, and another division would give other shares.", "zero_of_the_shifts": "The blank only adds HfO₂ to HfO₂, which should shift nothing, yet its vacuum step lies 0.26 ± 0.05 V from that of the stack with no layer, for an unknown cause. So the zero of these shifts is unsure by about that much, and those from the blank were mostly more negative than the measured ones. This layer's mean shift is negative from the blank and positive from the stack with no layer, so the calculation doesn't show which way it moves a threshold.", "threshold_shift_of_all_cells_V": {"mean": -0.196, "standard_error": 0.076, "cells": 127, "mean_from_the_stack_with_no_layer": 0.067}, "r2SCAN": {"vacuum_step_hafnia_less_silica_eV": -1.865, "slab_gap_eV": 3.104, "highest_filled_state_shares": {"Si": 0.04, "O": 0.96, "Hf": 0.0, "Ta": 0.0, "Nb": 0.0}, "lowest_empty_state_shares": {"Si": 0.0, "O": 0.34, "Hf": 0.06, "Ta": 0.01, "Nb": 0.59}, "threshold_shift_V": 0.07, "largest_force_left_eV_per_angstrom": 0.064, "dopants": {"Nb": {"effective_coordination_number": 5.18, "oxygen_bond_angstrom": 1.95, "share_of_its_oxygens_on_Si": 0.09, "share_of_its_oxygens_on_Hf": 0.73}, "Ta": {"effective_coordination_number": 5.09, "oxygen_bond_angstrom": 1.94, "share_of_its_oxygens_on_Si": 0.16, "share_of_its_oxygens_on_Hf": 0.52}}, "Si_O_Si_bridges": 45, "oxygens_on_one_Si": 6, "O_O_bonds": 0}, "structure_from_the_learned_potentials": {"cell_angstrom": [10.5, 10.5, 29.0], "elements": "Si O O Si O O Si O O O O O O O O O O O Si Si O Si O O O O Si Si O O Si O O Si Si O Si O Si Si O O O O Si Si O O O O O O O Si Si O O O Si Si Si O O Si O O O Si O O O Si O O O O Hf O O O O Hf O O O O Hf O O O O O O Hf O Hf O O Hf O O O O Hf Hf Hf Hf Hf O Hf Hf Hf Hf O Hf Hf Hf O Hf O O O O Hf O Hf O O O O O O O O O O Hf O O Hf O Hf O O O Ta O O O O O Nb O Ta O O O O O Ta O O O O Nb O O O Ta Ta O Ta", "tags": "0010011010001101100100001001101110110010011110000110110111001001011101011112112111121122221212222122122211212111212211221112211122121222112221121111111111111111111111111111", "positions_angstrom": [[9.808, 4.388, 5.812], [6.827, 3.411, 7.606], [9.509, 5.882, 11.664], [0.954, 9.727, 6.26], [6.502, 7.398, 5.264], [3.568, 8.428, 9.241], [2.995, 4.509, 9.012], [2.878, 5.903, 8.168], [8.602, 7.414, 9.615], [0.759, 0.532, 5.274], [5.803, 4.938, 5.816], [9.678, 7.114, 7.268], [2.308, 4.728, 13.116], [4.925, 10.212, 10.651], [9.866, 4.404, 7.427], [4.731, 5.492, 12.746], [9.593, 1.048, 12.082], [4.779, 7.23, 7.101], [6.358, 0.833, 6.248], [8.626, 0.717, 10.8], [8.28, 4.0, 5.418], [10.03, 7.358, 5.704], [0.396, 3.266, 5.32], [7.738, 0.859, 7.146], [5.145, 5.926, 9.092], [0.888, 8.255, 5.578], [6.811, 3.658, 6.01], [9.921, 6.85, 10.415], [2.4, 9.584, 11.251], [4.859, 0.7, 6.964], [0.096, 4.438, 8.881], [0.964, 8.515, 13.415], [5.922, 1.852, 11.945], [3.263, 0.778, 7.398], [5.719, 4.349, 8.707], [3.137, 4.774, 10.623], [3.914, 7.117, 8.444], [10.159, 9.804, 7.282], [5.965, 0.204, 11.788], [6.037, 6.415, 6.459], [4.265, 3.652, 8.425], [10.203, 3.478, 12.788], [6.115, 3.907, 10.183], [1.573, 3.762, 8.782], [3.251, 5.535, 12.023], [0.844, 1.93, 6.124], [7.196, 6.24, 7.618], [6.655, 10.052, 5.267], [10.175, 5.834, 5.138], [1.545, 3.66, 15.941], [0.305, 5.976, 9.382], [2.39, 1.992, 6.688], [0.325, 8.061, 10.95], [3.48, 9.866, 10.06], [7.415, 8.677, 5.661], [7.459, 10.219, 11.336], [9.765, 3.792, 10.132], [3.142, 0.586, 9.029], [9.21, 0.554, 7.793], [8.287, 7.394, 8.036], [9.866, 1.994, 13.43], [6.299, 2.237, 5.403], [8.869, 8.301, 5.017], [1.599, 8.32, 11.925], [10.222, 1.77, 7.324], [7.804, 3.887, 12.063], [7.846, 2.023, 10.266], [6.865, 2.92, 11.162], [7.6, 8.695, 7.303], [9.275, 0.232, 9.398], [2.43, 9.941, 6.928], [9.344, 4.26, 11.657], [1.412, 8.232, 18.853], [9.724, 8.336, 16.813], [4.28, 8.446, 18.652], [6.23, 9.032, 23.972], [4.7, 6.819, 19.822], [2.693, 5.836, 20.346], [2.732, 9.035, 23.974], [9.813, 2.692, 19.95], [4.175, 2.967, 18.16], [10.064, 9.369, 18.55], [7.639, 0.776, 18.228], [4.477, 6.63, 21.97], [9.654, 0.488, 16.64], [5.559, 10.002, 13.146], [4.475, 2.632, 23.546], [9.728, 6.594, 23.931], [0.979, 9.354, 22.161], [2.728, 3.78, 23.983], [9.061, 6.028, 17.847], [6.226, 1.339, 23.917], [6.155, 0.238, 20.304], [2.729, 10.469, 22.44], [0.971, 1.384, 21.961], [6.231, 10.47, 22.444], [4.474, 1.379, 21.96], [6.225, 5.431, 20.34], [9.73, 10.474, 22.447], [9.73, 9.037, 23.979], [9.751, 5.455, 20.302], [4.48, 9.352, 22.155], [7.979, 1.383, 21.965], [4.48, 7.886, 23.55], [1.032, 1.502, 19.875], [7.892, 1.878, 19.879], [0.976, 2.632, 23.551], [2.686, 4.229, 18.9], [6.223, 3.78, 23.974], [9.86, 4.145, 18.421], [7.95, 6.77, 19.748], [6.047, 4.224, 18.418], [7.981, 7.886, 23.551], [6.306, 8.035, 20.165], [6.227, 5.22, 22.45], [2.727, 5.221, 22.456], [6.22, 9.467, 18.649], [1.128, 6.256, 15.299], [0.979, 7.888, 23.556], [9.727, 1.341, 23.921], [6.375, 2.737, 16.779], [5.01, 1.003, 15.032], [7.214, 0.094, 15.541], [9.729, 5.224, 22.457], [7.982, 6.632, 21.969], [0.791, 1.737, 16.413], [7.934, 3.728, 18.835], [8.068, 8.499, 18.509], [7.979, 4.106, 22.164], [7.983, 9.355, 22.158], [2.763, 0.264, 20.28], [2.729, 6.593, 23.927], [5.789, 7.796, 14.118], [2.725, 1.338, 23.912], [0.978, 4.107, 22.169], [6.232, 6.59, 23.921], [2.937, 9.657, 17.533], [1.556, 8.922, 16.181], [4.474, 4.103, 22.159], [7.977, 2.634, 23.551], [9.726, 3.783, 23.983], [4.406, 1.509, 19.837], [2.785, 1.183, 16.523], [0.975, 6.635, 21.973], [8.56, 2.047, 14.435], [8.014, 7.169, 16.636], [9.501, 2.992, 16.804], [4.706, 0.411, 18.063], [4.091, 3.716, 15.26], [6.696, 6.25, 18.12], [6.011, 2.787, 19.944], [0.831, 6.75, 19.889], [9.804, 7.91, 20.078], [8.113, 1.557, 16.264], [1.072, 5.456, 18.467], [4.28, 5.407, 18.417], [0.568, 1.542, 14.407], [6.546, 8.48, 16.566], [1.178, 2.885, 18.291], [4.468, 2.174, 16.277], [2.65, 7.049, 11.937], [1.115, 0.268, 18.192], [2.748, 2.858, 20.313], [9.803, 0.166, 20.195], [0.345, 7.923, 15.172], [8.98, 7.209, 14.944], [6.858, 5.726, 15.568], [3.801, 6.242, 15.435], [5.397, 6.096, 14.48], [5.663, 9.595, 15.014], [4.096, 9.266, 15.937], [2.444, 4.881, 14.97]]}, "structure_after_r2SCAN": {"cell_angstrom": [10.5, 10.5, 29.0], "elements": "Si O O Si O O Si O O O O O O O O O O O Si Si O Si O O O O Si Si O O Si O O Si Si O Si O Si Si O O O O Si Si O O O O O O O Si Si O O O Si Si Si O O Si O O O Si O O O Si O O O O Hf O O O O Hf O O O O Hf O O O O O O Hf O Hf O O Hf O O O O Hf Hf Hf Hf Hf O Hf Hf Hf Hf O Hf Hf Hf O Hf O O O O Hf O Hf O O O O O O O O O O Hf O O Hf O Hf O O O Ta O O O O O Nb O Ta O O O O O Ta O O O O Nb O O O Ta Ta O Ta", "tags": "0010011010001101100100001001101110110010011110000110110111001001011101011112112111121122221212222122122211212111212211221112211122121222112221121111111111111111111111111111", "positions_angstrom": [[9.808, 4.388, 5.812], [6.827, 3.411, 7.606], [9.569, 5.931, 11.637], [0.954, 9.727, 6.26], [6.502, 7.398, 5.264], [3.595, 8.456, 9.2], [2.979, 4.49, 8.974], [2.878, 5.903, 8.168], [8.624, 7.422, 9.611], [0.759, 0.532, 5.274], [5.803, 4.938, 5.816], [9.678, 7.114, 7.268], [2.36, 4.802, 13.026], [5.036, 10.278, 10.46], [9.866, 4.404, 7.427], [4.813, 5.52, 12.561], [9.73, 1.044, 11.98], [4.779, 7.23, 7.101], [6.358, 0.833, 6.248], [8.677, 0.725, 10.78], [8.28, 4.0, 5.418], [10.03, 7.358, 5.704], [0.396, 3.266, 5.32], [7.738, 0.859, 7.146], [5.149, 5.93, 9.089], [0.888, 8.255, 5.578], [6.811, 3.658, 6.01], [9.974, 6.88, 10.37], [2.51, 9.637, 11.213], [4.859, 0.7, 6.964], [0.105, 4.447, 8.859], [1.08, 8.536, 13.276], [5.963, 1.859, 11.918], [3.263, 0.778, 7.398], [5.716, 4.349, 8.703], [3.124, 4.725, 10.574], [3.914, 7.117, 8.444], [10.159, 9.804, 7.282], [5.992, 0.221, 11.686], [6.037, 6.415, 6.459], [4.265, 3.652, 8.425], [10.275, 3.516, 12.693], [6.144, 3.916, 10.171], [1.564, 3.744, 8.74], [3.312, 5.561, 11.911], [0.844, 1.93, 6.124], [7.196, 6.24, 7.618], [6.655, 10.052, 5.267], [10.175, 5.834, 5.138], [1.769, 3.705, 15.842], [0.341, 5.981, 9.348], [2.39, 1.992, 6.688], [0.413, 8.098, 10.831], [3.55, 9.904, 9.995], [7.415, 8.677, 5.661], [7.518, 10.247, 11.364], [9.744, 3.831, 10.095], [3.127, 0.629, 9.016], [9.21, 0.554, 7.793], [8.287, 7.394, 8.036], [9.983, 2.015, 13.292], [6.299, 2.237, 5.403], [8.869, 8.301, 5.017], [1.698, 8.347, 11.791], [10.222, 1.77, 7.324], [7.833, 3.934, 12.045], [7.899, 2.041, 10.272], [6.905, 2.94, 11.148], [7.6, 8.695, 7.303], [9.275, 0.21, 9.38], [2.43, 9.941, 6.928], [9.37, 4.313, 11.619], [1.546, 8.32, 18.634], [9.834, 8.296, 16.634], [4.391, 8.504, 18.408], [6.339, 9.111, 23.711], [4.821, 6.872, 19.544], [2.801, 5.889, 20.074], [2.84, 9.113, 23.712], [9.895, 2.762, 19.722], [4.281, 3.017, 17.906], [10.168, 9.469, 18.26], [7.723, 0.819, 18.002], [4.585, 6.708, 21.708], [9.751, 0.491, 16.509], [5.453, 9.932, 12.949], [4.584, 2.71, 23.284], [9.837, 6.672, 23.669], [1.087, 9.432, 21.899], [2.837, 3.859, 23.722], [9.103, 6.049, 17.625], [6.335, 1.417, 23.655], [6.261, 0.318, 20.057], [2.838, 10.548, 22.179], [1.079, 1.462, 21.699], [6.339, 10.548, 22.182], [4.583, 1.457, 21.699], [6.337, 5.486, 20.083], [9.838, 10.552, 22.185], [9.839, 9.115, 23.717], [9.857, 5.525, 20.046], [4.588, 9.43, 21.893], [8.088, 1.461, 21.703], [4.589, 7.964, 23.289], [1.128, 1.575, 19.641], [7.978, 1.941, 19.637], [1.085, 2.71, 23.289], [2.777, 4.293, 18.631], [6.332, 3.859, 23.712], [9.948, 4.189, 18.18], [8.055, 6.845, 19.509], [6.151, 4.28, 18.162], [8.09, 7.964, 23.29], [6.405, 8.104, 19.935], [6.335, 5.299, 22.188], [2.836, 5.299, 22.195], [6.321, 9.519, 18.423], [1.294, 6.33, 15.219], [1.088, 7.966, 23.294], [9.835, 1.42, 23.66], [6.494, 2.729, 16.544], [5.14, 1.02, 14.827], [7.337, 0.099, 15.295], [9.837, 5.302, 22.196], [8.091, 6.71, 21.707], [0.903, 1.761, 16.237], [8.027, 3.764, 18.557], [8.16, 8.568, 18.265], [8.088, 4.184, 21.902], [8.091, 9.433, 21.897], [2.878, 0.335, 20.025], [2.838, 6.671, 23.665], [6.003, 7.775, 13.937], [2.833, 1.417, 23.65], [1.086, 4.186, 21.907], [6.34, 6.668, 23.66], [3.039, 9.706, 17.306], [1.594, 9.054, 15.992], [4.583, 4.181, 21.897], [8.085, 2.713, 23.289], [9.835, 3.861, 23.721], [4.508, 1.581, 19.581], [2.902, 1.213, 16.29], [1.083, 6.713, 21.711], [8.66, 2.048, 14.256], [8.094, 7.203, 16.416], [9.622, 3.006, 16.559], [4.816, 0.471, 17.815], [4.285, 3.79, 15.03], [6.743, 6.347, 17.914], [6.107, 2.864, 19.694], [0.938, 6.828, 19.626], [9.906, 7.973, 19.782], [8.193, 1.574, 16.071], [1.153, 5.53, 18.209], [4.378, 5.451, 18.149], [0.694, 1.571, 14.252], [6.631, 8.517, 16.362], [1.25, 2.944, 18.087], [4.57, 2.211, 16.036], [2.737, 7.076, 11.77], [1.248, 0.345, 17.977], [2.859, 2.933, 20.053], [9.911, 0.234, 19.941], [0.436, 7.954, 14.999], [9.086, 7.279, 14.713], [7.024, 5.704, 15.401], [4.008, 6.3, 15.244], [5.576, 6.073, 14.272], [5.753, 9.597, 14.808], [4.18, 9.272, 15.703], [2.606, 4.965, 14.854]]}, "run_times": ["melt and quench of 2 cells with the learned potential PET-MAD, 64 runs (172 atoms): 3,466 to 6,627 s each on 4 vCPUs (AMD EPYC, Intel Xeon).", "r²SCAN relaxation, 128 runs (172 atoms): 137 to 808 s each on 16 vCPUs (AMD EPYC, Intel Xeon).", "HSE06 single point, 4 runs (172 atoms): 474 to 618 s each on 16 vCPUs (AMD EPYC)."]}